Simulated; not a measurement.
{"formula": "BaAlF5", "space_group": "C2/c", "property": "Bader charges", "method": {"name": "r²SCAN, with Bader's analysis of the density", "program": "our DFT code", "known_error": "In our tests on over 100 crystals, our DFT code's and VASP's mean charges of an element differed by 0.01 e in the median, and by about 0.3 e at most, in perchlorates, where our DFT code's match a calculation with all the electrons."}, "notes": ["A Bader charge is not an oxidation state: in a salt it's usually smaller, and in an alloy it also counts how the atoms share the space.", "Our own script averages the atoms' charges, and gives any maximum of the density on a bond between two like atoms of a non-metal or metalloid to those atoms.", "The remaining notes are on the crystal's structure and ground state.", "The gap of a halide in r²SCAN is typically 25 to 35% too narrow, by our tests."], "caution": "The crystal's structure or ground state is in some doubt; see the notes after the results.", "structure": {"cell": {"a": 7.36, "b": 7.279, "c": 7.328, "beta": 92.47}, "sites": [["Ba", "4e", 0, 0.4539, 0.25], ["Al", "4a", 0, 0, 0], ["F", "4e", 0, 0.0623, 0.25], ["F", "8f", -0.0474, 0.235, 0.9475], ["F", "8f", 0.2381, -0.0454, 0.4997]], "relaxed_in": "r²SCAN", "starting_structure": "a calculated one from the Alexandria database"}, "values": {"mean_charges_e": {"Ba": 1.76, "Al": 2.64, "F": -0.88}, "mean_basin_volumes_Å3": {"Ba": 24.0, "Al": 3.0, "F": 14.2}}, "ground_state": {"method": "r²SCAN", "program": "our DFT code", "energy_above_hull_meV_per_atom": 44, "magnetic_order": "none"}, "notes_on_the_results": {"notes": ["The remaining notes are on the crystal's structure and ground state.", "The crystal's relaxation moved far from the starting structure.", "The crystal lies 44 meV per atom above another structure of this formula, a measured one (COD 1000129) in space group P2_12_12_1."]}, "run_times": {"this_property": ["Our DFT code, r²SCAN single point with Bader charges (14 atoms, 192 k-points): 19 s on 4 vCPUs (Intel Xeon)."]}}